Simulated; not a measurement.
{"formula": "CuMg14ZnO16", "space_group": "P4/mmm", "property": "relaxed structure and formation energy", "method": {"name": "r²SCAN", "program": "dft", "known_error": "On oxides and halides in our tests, it missed measured formation enthalpies by 0.07 eV per atom and volumes by 1% on average. Its competing phases and elements may have used any of our builds. Put on one zero, their energies agreed within 0.13 meV per atom in nine of ten, but about one magnetic run in fifty ended in another state."}, "notes": ["A learned potential took the relaxation's first steps, and DFT finished it. No distortion of lower symmetry was looked for, except any that an order of spins or orbitals brings, so the crystal may be unstable against one.", "The hull is built from a list of measured and predicted phases of these elements, in the same method. Most of those were relaxed by a learned potential and then loosely by DFT, which in a few left the potential's cell as it was.", "In our tests the cohesive energies of 22 transition metals missed by 0.4 eV per atom on average, and a compound carries its elements' errors in proportion.", "A label such as Mg1 counts that element's sites, in the structure's order.", "The formation energy is relative to fcc Cu, hcp Mg, hcp Zn and O₂ molecules.", "The relaxed crystal is itself among the listed phases, one from the Materials Project.", "r²SCAN can choose the wrong magnetic order, or give one to a crystal that really has none."], "caution": "Some of these results are doubtful; see the notes after them.", "values": {"formation_energy_eV_per_atom": -2.73, "energy_above_hull_meV_per_atom": 22, "cohesive_energy_eV_per_atom": 5.07, "band_gap_eV": 0.54, "density_g_per_cm3": 4.03, "volume_Å3_per_atom": 9.33, "magnetic_order": "antiferromagnetic", "kind_of_order_is_decided_in_this_method": true, "net_moment_μB_per_formula_unit": 0.0, "dimensions_of_bonding": 3, "is_polar": false, "nearest_neighbours_Å": {"Mg–O": 2.08, "Cu–O": 2.1, "Zn–O": 2.1}, "neighbours": {"Cu": "6 O (2 at 2.10 and 4 at 2.13 Å) [CuO₆ octahedron]", "Mg1, Mg2, Mg3 and Mg4": "6 O at 2.08 to 2.11 Å [MgO₆ octahedron]", "Zn": "6 O (2 at 2.10 and 4 at 2.13 Å) [ZnO₆ octahedron]", "O1": "2 Cu at 2.10 Å and 4 Mg at 2.10 Å", "O2": "2 Zn at 2.10 Å and 4 Mg at 2.11 Å", "O3 and O4": "6 Mg at 2.10 to 2.11 Å", "O5": "5 Mg (1 at 2.09 and 4 at 2.10 Å) and 1 Cu at 2.13 Å", "O6": "5 Mg (1 at 2.08, 2 at 2.10 and 2 at 2.11 Å) and 1 Zn at 2.13 Å"}, "shortest_distances_of_other_pairs_Å": {"Cu–Mg": 2.97, "Mg–Mg": 2.97, "Mg–Zn": 2.98}, "lowest_mixture_of_other_formulas": [{"formula": "MgO", "space_group": "Fm-3m", "share_of_atoms": 0.875, "formation_energy_eV_per_atom": -2.973, "structure_is_from": "the Materials Project"}, {"formula": "CuO", "space_group": "C2/c", "share_of_atoms": 0.062, "formation_energy_eV_per_atom": -0.771, "structure_is_from": "the Materials Project"}, {"formula": "ZnO", "space_group": "P6_3mc", "share_of_atoms": 0.062, "formation_energy_eV_per_atom": -1.636, "structure_is_from": "the Materials Project"}], "energy_above_that_mixture_meV_per_atom": 22}, "structure": {"cell": {"a": 8.431, "c": 4.202}, "sites": [["Cu", "1a", 0, 0, 0], ["Mg", "2f", 0, 0.5, 0], ["Mg", "4j", 0.2495, 0.2495, 0], ["Mg", "4m", 0.2495, 0, 0.5], ["Mg", "4o", 0.2498, 0.5, 0.5], ["Zn", "1c", 0.5, 0.5, 0], ["O", "1b", 0, 0, 0.5], ["O", "1d", 0.5, 0.5, 0.5], ["O", "2e", 0, 0.5, 0.5], ["O", "4k", 0.2498, 0.2498, 0.5], ["O", "4l", 0.2523, 0, 0], ["O", "4n", 0.2469, 0.5, 0]], "relaxed_in": "r²SCAN", "before_relaxation": {"source": "a calculated one from the Alexandria database", "space_group": "P4/mmm", "cell": {"a": 8.528, "c": 4.256}, "sites": [["Cu", "1a", 0, 0, 0], ["Mg", "2f", 0, 0.5, 0], ["Mg", "4j", 0.2493, 0.2493, 0], ["Mg", "4m", 0.249, 0, 0.5], ["Mg", "4o", 0.2498, 0.5, 0.5], ["Zn", "1c", 0.5, 0.5, 0], ["O", "1b", 0, 0, 0.5], ["O", "1d", 0.5, 0.5, 0.5], ["O", "2e", 0, 0.5, 0.5], ["O", "4k", 0.2498, 0.2498, 0.5], ["O", "4l", 0.2529, 0, 0], ["O", "4n", 0.2465, 0.5, 0]]}}, "notes_on_the_results": {"notes": ["Through its 6 O, Cu shares edges with 12 Mg, and corners with 2 Cu (Cu–O–Cu 180°) and 4 Mg. Through its 6 O, each Mg shares edges with 0 to 2 Cu, 10 to 12 Mg and 0 to 2 Zn, and corners with 0 to 2 Cu, 2 to 6 Mg (Mg–O–Mg 179 to 180°) and 0 to 2 Zn. Through its 6 O, Zn shares edges with 12 Mg, and corners with 4 Mg and 2 Zn (Zn–O–Zn 180°).", "Another structure of this formula, one from the Materials Project in space group Pmmm, lies 2 meV per atom below the crystal, which counts as a tie, and has nearly the same volume.", "A distortion to a lower symmetry strains the crystal by up to 0.9% and shifts atoms by up to 0.07 Å, which is averaged out in the structure that is given. Before that averaging, Cu has 6 O (2 at 2.04, 2 at 2.10 and 2 at 2.22 Å).", "Whether the band gap is direct is left open, since the calculated cell, of 64 atoms, is nearly 32 copies of a smaller one, whose bands it folds together.", "Without a U, the gap in r²SCAN of a compound with moments on an open d shell can be several times too narrow."]}, "run_times": {"relaxation_and_ground_state": ["The learned potential PET-MAD, first guess at the structure, which DFT may not use (32 atoms): 13 s on 4 vCPUs (AMD EPYC).", "r²SCAN single point, 3 runs (32 atoms): from 15 s (90 k-points, light settings) to 28 s (64 k-points, spin-polarised, light settings) on 4 vCPUs (AMD EPYC), summing to 66 s.", "r²SCAN single point, 29 runs (spin-polarised): from 10 s (32 atoms, 90 k-points, light settings) to 88 s (64 atoms, 352 k-points) on 16 vCPUs (AMD EPYC), summing to 10 min.", "r²SCAN relaxation, 6 runs (spin-polarised): from 24 s (32 atoms, 72 k-points, 6 steps) to 2.1 min (128 atoms, 75 k-points, 5 steps) on 16 vCPUs (AMD EPYC), summing to 5.0 min.", "r²SCAN single point with band energies, 2 runs (64 atoms, 96 k-points, spin-polarised): 89 s (bands at 43 k-points) and 1.9 min (bands at 73 k-points) on 16 vCPUs (AMD EPYC).", "Together these used 5.1 vCPU-hours."]}}